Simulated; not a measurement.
{"formula": "Cs3La2DyTe6", "space_group": "C2/m", "property": "orbital make-up of the electronic states", "method": {"name": "r²SCAN+rVV10, with Löwdin's projections of the states", "program": "our DFT code", "known_error": "In our tests on 61 crystals, our DFT code and VASP agreed within 0.05 eV on a centre and 1 point on a share nine times in ten, but another choice of orbitals often changes a share by 10 to 60% of itself, and typically moves a centre by 0.1 eV, or by 0.3 for an early metal's d and 0.7 for a metal's p."}, "notes": ["Our DFT code projects the states on free atoms' orbitals, made orthogonal by Löwdin's method, and our own script averages over energy, so counts and shares are approximate.", "A shell's centre is the mean energy of the middle 80% of its filled states, over all its element's atoms, and its marks are the means around their 10% and 90% points. Its count includes its share of the bonds, so a formally empty shell has one too.", "Energies are from the valence-band top, and states are counted down to −12 eV, or −17 for Cs 5p, La 5d, Dy 5d, Te 5s and Te 5p. A shell may have gaps between its marks, so its centre is a mean and needn't be a level. Weight in a distant band can pull a mark far out, and the centre too.", "The shares of the highest filled and the lowest empty state are means over any states that are degenerate with them. Those within 0.3 eV can differ, since a flatter band nearby can outweigh that state.", "The rest of the states lies in shells that aren't named, such as most elements' outer s, or in no orbital, as between the atoms. Most metals' empty p shells aren't projected on, so their neighbours' counts and shares take in part of that weight.", "The empty d shell of Cs isn't projected on, so the other atoms' shares take in part of that weight.", "The d shells of La and Dy are wide enough to take in part of the neighbours' states, so their weight in the filled states can be too high.", "The f shell of La is empty in the free atom, so its count is mixed in from other states, and its weight in the filled states depends much on the projection.", "These states are calculated without spin–orbit coupling, which would split Cs 5p and Te 5p.", "The remaining notes are on the crystal's structure and ground state.", "Dy is calculated as trivalent, with its 4f electrons held in the core, so their moment and levels are left out. Its PAW file is pslibrary's, regenerated with an added f projector that was set by agreement with VASP.", "The gap in r²SCAN+rVV10 is typically 20 to 30% too narrow, by our tests.", "With spin–orbit coupling a gap in r²SCAN+rVV10 is usually too narrow, so it needn't be nearer the real one than the gap without.", "The ground state's values with spin–orbit coupling are our DFT code's without it, plus the changes that VASP finds in r²SCAN, since our DFT code can't add it with our PAW files that hold 4f electrons in the core."], "caution": "The crystal's structure or ground state is in some doubt; see the notes after the results.", "values": {"filled_shells": {"Cs 5p": {"electrons_per_atom": 6.0, "centre_eV": -8.4, "lower_mark_eV": -8.8, "upper_mark_eV": -8.2}, "La 5d": {"electrons_per_atom": 1.8, "centre_eV": null, "lower_mark_eV": null, "upper_mark_eV": -0.9}, "La 4f": {"electrons_per_atom": 0.2, "centre_eV": -0.74, "lower_mark_eV": -2.8, "upper_mark_eV": -0.3}, "Dy 5d": {"electrons_per_atom": 1.8, "centre_eV": null, "lower_mark_eV": null, "upper_mark_eV": -1.0}, "Te 5s": {"electrons_per_atom": 1.7, "centre_eV": -9.84, "lower_mark_eV": -10.1, "upper_mark_eV": -9.0}, "Te 5p": {"electrons_per_atom": 4.8, "centre_eV": -1.3, "lower_mark_eV": -2.3, "upper_mark_eV": -0.5}}, "shares_within_0.3_eV_of_the_valence_band_top_percent": {"Te 5p": 89, "La 4f": 5, "La 5d": 3, "Dy 5d": 1, "the rest": 3}, "shares_within_0.3_eV_of_the_conduction_band_bottom_percent": {"La 5d": 51, "Dy 5d": 19, "Te 5p": 6, "La 4f": 2, "the rest": 22}, "shares_of_the_highest_filled_state_percent": {"Te 5p": 92, "La 4f": 6, "the rest": 1}, "shares_of_the_lowest_empty_state_percent": {"La 5d": 51, "Dy 5d": 20, "Te 5p": 5, "the rest": 25}}, "structure": {"cell": {"a": 8.053, "b": 13.947, "c": 9.255, "beta": 106.87}, "sites": [["Cs", "2a", 0, 0, 0], ["Cs", "4g", 0, 0.3295, 0], ["La", "4h", 0, 0.1662, 0.5], ["Dy", "2d", 0, 0.5, 0.5], ["Te", "4i", 0.2445, 0, 0.6973], ["Te", "8j", 0.2258, 0.3392, 0.6954]], "relaxed_in": "r²SCAN+rVV10", "starting_structure": "a calculated one from the Alexandria database"}, "ground_state": {"method": "r²SCAN+rVV10", "program": "our DFT code", "energy_above_hull_meV_per_atom": 5, "magnetic_order_without_4f_moments": "none"}, "notes_on_the_results": {"notes": ["Part of La 5d lies far down, among the s bands, which pull its lower mark down to −8.4 eV, and can pull its centre too, which comes out at −2.08 eV, so neither is given as a value.", "Part of Dy 5d lies far down, among the s bands, which pull its lower mark down to −8.4 eV, and can pull its centre too, which comes out at −2.06 eV, so neither is given as a value.", "The highest energy at which Cs 5p holds most of the states is −8.04 eV, and the next band begins 5.20 eV above that.", "The remaining notes are on the crystal's structure and ground state.", "The ground state's band edges weren't searched for again with spin–orbit coupling, so its gap with that may be too wide."]}, "run_times": {"this_property": ["Our DFT code, r²SCAN+rVV10 single point with density of states (12 atoms, 48 k-points, 567-point k-mesh for the density of states): 2.3 min on 16 vCPUs (Intel Xeon)."]}}